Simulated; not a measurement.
{"formula": "Tl4PbSe3", "space_group": "I4/mcm", "property": "phonon spectrum", "method": {"name": "harmonic phonons by finite displacements in r²SCAN+rVV10", "program": "Our DFT code for the forces and phonopy 4.13 for the interpolation, with our own scripts for the force constants and sums", "known_error": "In our tests of r²SCAN, 11 of 136 crystals with a measured structure had an imaginary mode, and in 7 crystals whose lowest mode was at 20i to 73i cm⁻¹, VASP's lay within 9 cm⁻¹ of it."}, "notes": ["The force constants are from frozen waves at 4 distinct wavevectors, on a superlattice that is at least 16 Å across.", "The electrons are smeared by 0.15 eV, which weakens any anomaly that comes from the Fermi surface.", "The zone's boundary is listed only where a wave doubles the cell.", "In a metal an imaginary mode can depend on the functional: in our test on a compound without moments, one of about 70i cm⁻¹ in r²SCAN was a real 75 in PBEsol.", "The k-points can move a metal's low modes far: in our tests a denser mesh raised one by half in one metal, and made a large imaginary one real in another.", "The dispersion's lines are in the reciprocal axes of the conventional cell, and run from Γ up to the wave that doubles the primitive cell. A point with * is interpolated, which is least sure for the lowest branches, and can make a real mode imaginary.", "A negative frequency is an imaginary one.", "Wavevectors q are in the reciprocal axes of the conventional cell.", "The vibrations are calculated without spin–orbit coupling, which can shift them with such heavy atoms.", "The remaining notes are on the crystal's structure and ground state.", "A real form can lie above another if it is made at high pressure or temperature. DFT can also misrank two forms, as r²SCAN puts rutile above anatase, and hcp Co above bcc.", "Without spin–orbit coupling, the gap in r²SCAN+rVV10 of a compound of Pb, Bi or Po can be far wider than the real one, as it is in PbTe and Bi₂Te₃."], "caution": "Some of these results are doubtful; see the notes after them.", "values": {"has_imaginary_modes": true, "most_imaginary_frequency_cm-1": -71, "most_imaginary_at": "q = (0, 0, 1)", "highest_frequency_cm-1": 141, "optical_frequencies_at_gamma_cm-1": [-64, -20, -20, 21, 24, 25, 25, 25, 29, 29, 31, 37, 43, 43, 43, 46, 47, 47, 55, 55, 55, 55, 56, 62, 70, 70, 70, 73, 77, 77, 79, 81, 83, 83, 97, 99, 99, 102, 102, 110, 112, 112, 119, 125, 126], "frequencies_at_zone_boundary_cm-1": {"q = (0, 0, 1)": [-71, -23, -23, -21, 15, 15, 16, 16, 29, 34, 34, 35, 35, 41, 41, 42, 44, 47, 52, 54, 55, 55, 55, 55, 56, 58, 59, 63, 63, 71, 71, 74, 74, 76, 77, 89, 89, 99, 99, 104, 104, 112, 112, 113, 118, 120, 138, 141], "q = (1/2, 1/2, 0)": [-65, -36, -16, -4, 14, 15, 21, 25, 25, 29, 29, 32, 33, 35, 40, 43, 44, 46, 49, 54, 55, 56, 56, 58, 58, 59, 60, 63, 64, 67, 70, 74, 74, 74, 78, 81, 86, 94, 102, 104, 106, 106, 109, 120, 121, 122, 124, 141], "q = (1/2, 0, 1/2)": [8, 8, 19, 19, 23, 23, 26, 26, 29, 29, 33, 33, 42, 42, 49, 49, 50, 50, 54, 54, 58, 58, 59, 59, 64, 64, 66, 66, 71, 71, 72, 72, 76, 76, 79, 79, 86, 86, 102, 102, 106, 106, 111, 111, 120, 120, 133, 133]}, "dispersion_cm-1": {"(ζ, 0, 0)": {"ζ = 0": [-64, -20, -20, 0, 0, 0, 21, 24, 25, 25, 25, 29, 29, 31, 37, 43, 43, 43, 46, 47, 47, 55, 55, 55, 55, 56, 62, 70, 70, 70, 73, 77, 77, 79, 81, 83, 83, 97, 99, 99, 102, 102, 110, 112, 112, 119, 125, 126], "ζ = 1/2*": [-51, 14, 16, 18, 19, 22, 25, 28, 29, 30, 30, 39, 39, 39, 43, 46, 46, 51, 54, 54, 57, 57, 57, 59, 63, 65, 69, 69, 70, 71, 72, 73, 75, 77, 78, 84, 85, 87, 99, 103, 106, 106, 106, 119, 125, 127, 132, 134], "ζ = 1": [-71, -23, -23, -21, 15, 15, 16, 16, 29, 34, 34, 35, 35, 41, 41, 42, 44, 47, 52, 54, 55, 55, 55, 55, 56, 58, 59, 63, 63, 71, 71, 74, 74, 76, 77, 89, 89, 99, 99, 104, 104, 112, 112, 113, 118, 120, 138, 141]}, "(ζ, ζ, 0)": {"ζ = 0": [-64, -20, -20, 0, 0, 0, 21, 24, 25, 25, 25, 29, 29, 31, 37, 43, 43, 43, 46, 47, 47, 55, 55, 55, 55, 56, 62, 70, 70, 70, 73, 77, 77, 79, 81, 83, 83, 97, 99, 99, 102, 102, 110, 112, 112, 119, 125, 126], "ζ = 1/4*": [-57, -7, 16, 17, 19, 21, 24, 25, 28, 28, 29, 33, 36, 37, 39, 40, 48, 48, 48, 49, 54, 55, 56, 59, 60, 62, 63, 65, 66, 69, 73, 76, 80, 82, 83, 83, 83, 91, 100, 102, 103, 105, 109, 115, 115, 122, 127, 130], "ζ = 1/2": [-65, -36, -16, -4, 14, 15, 21, 25, 25, 29, 29, 32, 33, 35, 40, 43, 44, 46, 49, 54, 55, 56, 56, 58, 58, 59, 60, 63, 64, 67, 70, 74, 74, 74, 78, 81, 86, 94, 102, 104, 106, 106, 109, 120, 121, 122, 124, 141]}, "(0, 0, ζ)": {"ζ = 0": [-64, -20, -20, 0, 0, 0, 21, 24, 25, 25, 25, 29, 29, 31, 37, 43, 43, 43, 46, 47, 47, 55, 55, 55, 55, 56, 62, 70, 70, 70, 73, 77, 77, 79, 81, 83, 83, 97, 99, 99, 102, 102, 110, 112, 112, 119, 125, 126], "ζ = 1/2*": [-22, -22, -17, 13, 13, 20, 20, 22, 26, 28, 29, 29, 36, 37, 41, 41, 42, 46, 48, 51, 51, 54, 54, 59, 60, 60, 61, 67, 71, 71, 72, 72, 74, 74, 77, 78, 87, 87, 99, 102, 103, 103, 112, 112, 114, 117, 128, 135], "ζ = 1": [-71, -23, -23, -21, 15, 15, 16, 16, 29, 34, 34, 35, 35, 41, 41, 42, 44, 47, 52, 54, 55, 55, 55, 55, 56, 58, 59, 63, 63, 71, 71, 74, 74, 76, 77, 89, 89, 99, 99, 104, 104, 112, 112, 113, 118, 120, 138, 141]}}, "density_of_states": {"bin_width_cm-1": 10, "percent_of_modes": [1, 6, 10, 9, 9, 13, 11, 11, 5, 2, 9, 4, 5, 3, 0], "percent_imaginary": 3.8}, "mean_frequency_cm-1": null, "zero_point_energy_meV_per_atom": null, "vibrational_entropy_J_per_K_mol_atoms": null, "isochoric_heat_capacity_J_per_K_mol_atoms": null}, "structure": {"cell": {"a": 8.469, "c": 12.605}, "sites": [["Tl", "16l", 0.1483, 0.6483, 0.1572], ["Pb", "4c", 0, 0, 0], ["Se", "4a", 0, 0, 0.25], ["Se", "8h", 0.3349, 0.8349, 0]], "relaxed_in": "r²SCAN+rVV10", "starting_structure": "a calculated one from the Materials Project"}, "ground_state": {"method": "r²SCAN+rVV10", "program": "our DFT code", "energy_above_hull_meV_per_atom": 8, "magnetic_order": "none"}, "notes_on_the_results": {"notes": ["The imaginary modes weren't calculated again with more k-points, although too few can make one where the bands are steep.", "There are imaginary modes at 3 of the 4 wavevectors that were calculated. The lowest calculated mode is 71i cm⁻¹ at the zone-boundary point q = (0, 0, 1). It has 75% of its kinetic energy on Se and 25% on Pb, and moves the atoms mostly along c. Se moves furthest. So the crystal, as calculated, would distort at 0 K, unless zero-point motion prevents it. Heat can make such a structure stable, which harmonic phonons can't show.", "The sums over the modes don't count as values, since they need every mode to be real. With every imaginary mode, which is 3.8% of all, taken as a real one of the same size, the sums over the zone give a mean frequency of 63 cm⁻¹, a zero-point energy of 11.7 meV per atom, and at 298 K an entropy of 59.1 and a heat capacity of 24.7 J/(K·mol of atoms).", "It's calculated as a metal, without LO–TO splitting, so if the real crystal has a gap, the top of each band of modes may be too low.", "The remaining notes are on the crystal's structure and ground state.", "The crystal lies 8 meV per atom above another structure of this formula, one from the Materials Project in space group P4/ncc."]}, "run_times": {"this_property": ["Our DFT code, r²SCAN+rVV10 single point (16 atoms, 128 k-points): 46 s on 4 vCPUs (Intel Xeon).", "Our DFT code, r²SCAN+rVV10 single point, 35 runs: from 32 s (16 atoms, 128 k-points) to 2.7 min (32 atoms, 64 k-points) on 16 vCPUs, summing to 48 min.", "phonopy, phonon spectrum and thermal properties from given force constants (16 atoms): 3 s on 4 vCPUs (Intel Xeon).", "phonopy, phonon density of states from given force constants (16 atoms): 3 s on 4 vCPUs (Intel Xeon).", "phonopy, phonon dispersion from given force constants (16 atoms): 3 s on 4 vCPUs (Intel Xeon).", "Together these used 13 vCPU-hours."]}}